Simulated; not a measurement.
{"formula": "YCuSe2", "space_group": "C2/m", "property": "spin–orbit splittings at the band edges", "method": {"name": "r²SCAN with spin–orbit coupling", "program": "dft", "known_error": "In our tests on 11 semiconductors with no atom heavier than tellurium, r²SCAN's split-off energies were typically 5% under the measured ones (in Carrier and Wei, arXiv:cond-mat/0403409), while its gaps are usually too narrow, and its spin splittings have had only one test against measurement (Sakano et al., arXiv:1205.3005)."}, "notes": ["The bands, and so the gap, were made self-consistent with spin–orbit coupling, with no atom moved.", "The crystal has an inversion, which with time reversal keeps every level twofold, so no band's spins are split.", "Coordinates of k are in the reciprocal axes of the conventional cell.", "The remaining notes are on the crystal's structure and ground state.", "r²SCAN puts Cu's and Ag's filled d levels too high, so such a compound's gap is typically 0.6 to 1.1 eV too narrow, and can close."], "structure": {"cell": {"a": 14.556, "b": 4.07, "c": 7.088, "beta": 117.98}, "sites": [["Y", "4i", 0.2496, 0, 0.255], ["Cu", "4i", 0.0642, 0, 0.4056], ["Se", "4i", 0.1267, 0, 0.7954], ["Se", "4i", 0.3805, 0, 0.7058]], "relaxed_in": "r²SCAN", "starting_structure": "a guess, made by putting other elements into another crystal's structure, and relaxing or resizing it with learned potentials"}, "values": {"r²SCAN_gap_without_the_coupling_eV": 1.41, "r²SCAN_gap_with_the_coupling_eV": 1.35, "valence_top_at": "Γ", "conduction_bottom_at": "near k = (1, 0.47, −0.5)", "valence_split_off_energy_eV": 0.21, "valence_spin_splitting_meV": 0, "valence_spin_splitting_coefficient_α_eV_Å": 0, "conduction_spin_splitting_meV": 0, "conduction_spin_splitting_coefficient_α_eV_Å": 0}, "ground_state": {"method": "r²SCAN", "program": "dft", "energy_above_hull_meV_per_atom": 3, "magnetic_order": "none"}, "notes_on_the_results": {"notes": ["Without the coupling, the valence edge at Γ has three levels within 86 meV. With it, the second pair of levels there lies 52 meV lower than the first, and the third 247 meV lower. That fits one threefold level which the crystal field has split, with a split-off energy of 213 meV, though the levels' orbitals weren't examined.", "Without the coupling, the conduction edge isn't a threefold level that lies clear of the other bands, so it gets no split-off energy."]}, "run_times": {"this_property": ["r²SCAN+SOC single point with band energies (8 atoms, 48 k-points, with a search for the band edges over many further k-points): 11 s on 16 vCPUs (AMD EPYC)."]}}